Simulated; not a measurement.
{"step": "N2H4* → 2 NH2*", "face": "Ir(111)", "about": "Part of a network of reactions for the thermal atomic layer deposition of Ir on itself. The slab was cut from the crystal at rev-vdW-DF2's lattice (a = 3.859 Å), and is 11.1 Å thick, with its lowest 67% of atoms held. In rev-vdW-DF2's tests of this slab with Cl, CO and an adatom, a finer k-mesh than the energies' moved an energy of adsorption by up to 0.02 eV (1.0%), a wider cell (where the site was the same) by 0.05 eV (2.3%), and more held layers by 0.06 eV (2.9%), where the percentages are of those energies' mean size.", "method": "Plane-wave PAW DFT in our DFT code. rev-vdW-DF2 made the structures and vibrations, from starts that learned potentials proposed, and r²SCAN+rVV10, optB88-vdW and RPBE are single points on those structures. optB88-vdW is close kin to rev-vdW-DF2, so their agreement shows little, and RPBE has no dispersion, so it binds large fragments too weakly. A star marks what is adsorbed. Each fragment is alone in its cell on a clean face, where a film that grows is crowded and rough. Energies are electronic, with no zero-point energy unless they say so. The slab is Ir96, with its lowest 64 atoms held, in a cell of 1.03 nm² by 27.5 Å, with a dipole correction. Its k-mesh is 2×2 shifted for structures and 3×3 shifted for energies, which are extrapolated from a Gaussian smearing of 0.2 eV. Each energy had a search for lower electronic states. rev-vdW-DF2's also tested for a magnet, and the other methods have spin only where it found one. Wavenumbers are with the slab held still, so by the reduced mass the stretch of a bond to one of its atoms is too low, by up to about half where that atom is much the lighter. Reactants and products are each at their lowest found, and apart, from runs that aren't among those timed here. Free molecules and solids were relaxed in rev-vdW-DF2 too, in cells and meshes of their own, and each method has one cutoff for them and the slab. Atoms count as bonded within 1.22 times the sum of their covalent radii plus 0.1 Å, and hollows of different stacking aren't told apart.", "search": "The learned potential PET-MAD began 18 scans and 40 guesses with the bonds half made, and refined the lowest, which it also tried at 24 other places. Another learned potential climbed from 32 copies of the lowest tops. DFT tried 1 of the lowest paths, and a lower one may exist. Moves between sites and conformers are taken to be faster than the step. One calculator jumped between all these structures, which is the likely cause of any warning on its trajectory's energy.", "known_errors": ["Against 15 barriers of small molecules on Ru, Rh, Ir and NiAl, derived from measurements (three are those of functionals that match molecular beams, one of them RPBE), the mean absolute error was 0.41 eV (46% of the mean size) in rev-vdW-DF2, 0.50 (55%) in r²SCAN+rVV10, 0.35 (39%) in optB88-vdW and 0.16 (18%) in RPBE. On average rev-vdW-DF2 put the 7 from the gas 0.56 eV (77%) too low, the 5 splittings on the surface 0.29 eV (31%) too low and the 3 recombinations 0.28 eV (22%) too high. In rev-vdW-DF2, 29 differences between them of over 0.2 eV (0.87 on average) were 58% off, and 86% had the right sign. So rev-vdW-DF2 missed our pass mark (0.2 eV and 25%, with differences under 50% off and 85% right in sign). RPBE met it. Trends between faces are barely tested. No measured case had a halogen, a precursor or a large ligand, or was on Mo or a silicide.", "A random 162 steps were searched again on PET-MAD alone, about three times as hard and from another seed. In rev-vdW-DF2 its top was over 0.1 eV lower (about 14% of a typical barrier) in 24, and that much higher in 11. Only 10 of the lower ones were converged saddles that lead to the products, and those were at most 0.5 eV lower.", "As a test of the program alone, VASP made r²SCAN+rVV10 single points on the same structures for 1099 steps of smaller fragments without spin. Its barriers differed from our DFT code's by a mean 0.004 eV (0.6% of their mean size), and by at most 0.03."], "outcome": "The top is a saddle that was converged on DFT's forces, with a negative curvature along its mode. DFT relaxations from its two sides gave the structures before and after it. Those could stop at 0.05 eV/Å, so either may be a shelf and no true minimum.", "top_above_the_reactants_eV": {"rev-vdW-DF2": 0.23, "r²SCAN+rVV10": 0.32, "optB88-vdW": 0.18, "RPBE": 0.2, "range": "0.14 eV, 60% of their mean size (0.14 eV without RPBE)"}, "top_above_the_free_molecule_eV": {"rev-vdW-DF2": -1.5, "r²SCAN+rVV10": -1.67, "optB88-vdW": -1.46, "RPBE": -0.54, "range": "1.13 eV, 87% of their mean size (0.21 eV without RPBE)", "signs": "agree"}, "reaction_energy_eV": {"rev-vdW-DF2": -1.17, "r²SCAN+rVV10": -1.27, "optB88-vdW": -1.18, "RPBE": -1.12, "range": "0.15 eV, 13% of their mean size (0.10 eV without RPBE)", "signs": "agree"}, "rates": {"about": "By transition-state theory, at kT/h over the highest in free energy of the top and the two sides, with no tunnelling, diffusion or count of equivalent paths. Where two fragments meet, a constant is per site, and is to be multiplied by both coverages. The adsorbate's atoms vibrate harmonically on a rigid slab, with imaginary modes and those under 50 cm⁻¹ raised to that, which understates the entropy of what is loosely bound.", "°C": [200, 300, 400], "forward": {"rev-vdW-DF2_zero_point_change_to_the_top_eV": -0.09, "rev-vdW-DF2_prefactor_over_the_top_at_300_°C_per_s": "4.2e+12", "log10_rate_constant_per_s": {"rev-vdW-DF2": [11.1, 11.4, 11.6], "r²SCAN+rVV10": [10.1, 10.6, 10.9], "optB88-vdW": [11.5, 11.8, 12.0], "RPBE": [11.4, 11.6, 11.8], "range": [1.4, 1.2, 1.1], "range_without_RPBE": [1.4, 1.2, 1.1]}}, "backward": {"rev-vdW-DF2_zero_point_change_to_the_top_eV": -0.03, "rev-vdW-DF2_prefactor_over_the_top_at_300_°C_per_s": "1.5e+13", "log10_rate_constant_per_s": {"rev-vdW-DF2": [-1.5, 1.1, 2.9], "r²SCAN+rVV10": [-3.5, -0.5, 1.5], "optB88-vdW": [-1.1, 1.5, 3.2], "RPBE": [-0.6, 1.9, 3.6], "range": [2.9, 2.4, 2.1], "range_without_RPBE": [2.4, 2.0, 1.7]}}, "from_the_gas": {"about": "Of an ideal gas that is trapped at every collision, and then either leaves or takes this step, on 15 sites a nm².", "collisions_per_site_and_s_at_10_Pa": [14000.0, 13000.0, 12000.0], "log10_chance_per_collision": {"rev-vdW-DF2": [0.0, 0.0, 0.0], "r²SCAN+rVV10": [0.0, 0.0, 0.0], "optB88-vdW": [0.0, 0.0, 0.0], "RPBE": [0.0, -0.2, -0.6], "range": [0.0, 0.2, 0.6], "range_without_RPBE": [0.0, 0.0, 0.0]}}}, "in_rev-vdW-DF2": {"apart": {"N2H4*": "N to 1 Ir (×2)", "NH2*": "N to 2 Ir"}, "along_the_path": {"before": {"eV_against_the_top_on_the_structures_mesh": -0.23, "parting_N1–N4_Å": 1.49, "bonded": "N to 1 Ir (×2)"}, "top": {"eV_against_the_top_on_the_structures_mesh": 0.0, "parting_N1–N4_Å": 1.89, "bonded": "N to 1 Ir (×2)"}, "after": {"eV_against_the_top_on_the_structures_mesh": -0.38, "parting_N1–N4_Å": 2.81, "bonded": "N to 1 Ir (×2)"}}, "at_the_top": {"bonds_to_the_slab_Å": {"N1–Ir(s)": [2.01], "N4–Ir(s)": [2.01]}, "own_bonds_Å": {"N1–H2": 1.03, "N1–H3": 1.03, "N4–H5": 1.03, "N4–H6": 1.03}, "bader_charge_e": 0.04, "bader_charges_e": {"N1": -0.76, "H2": 0.39, "H3": 0.39, "N4": -0.76, "H5": 0.39, "H6": 0.39}, "work_function_eV": {"clean": 5.75, "with_it": 4.35}, "d_band_centre_of_the_bonded_atoms_when_clean_eV": -2.13, "largest_move_of_a_slab_atom_Å": 0.11, "wavenumbers_cm-1": "306i 142 165 247 481 505 587 661 843 864 878 927 1433 1455 3301 3305 3420 3422", "structure_Å": "N1 0.00 0.00 2.08; H2 -0.61 -0.63 2.61; H3 0.85 0.23 2.60; N4 -0.95 1.63 2.08; H5 -1.80 1.41 2.61; H6 -0.33 2.26 2.60; Ir(s) 0.20 -0.37 0.11; Ir(s) -1.17 2.00 0.11"}}, "notes": ["No barrier was sought between the gas and its adsorbed state."], "run_times": ["a search for a fragment's poses with the learned potential PET-MAD (102 atoms): 273 s on 16 vCPUs (AMD EPYC).", "a search for a step's saddles with the learned potential PET-MAD (102 atoms): 849 s on 16 vCPUs (AMD EPYC).", "rev-vdW-DF2 search for a saddle and its ends in our DFT code, with the learned potential PET-MAD choosing the steps (102 atoms): 960 s on 16 vCPUs (AMD EPYC).", "rev-vdW-DF2 relaxation of a slab in our DFT code (96 atoms): 58 s on 16 vCPUs (AMD EPYC).", "rev-vdW-DF2 single point on a slab in our DFT code, with a search for lower electronic states, 3 runs (96 to 102 atoms): 30 to 859 s each on 16 vCPUs (AMD EPYC).", "r²SCAN+rVV10 single point on a slab in our DFT code, with a search for lower electronic states, 2 runs (96 to 102 atoms): 206 to 553 s each on 16 vCPUs (AMD EPYC).", "optB88-vdW single point on a slab in our DFT code, with a search for lower electronic states, 2 runs (96 to 102 atoms): 52 to 122 s each on 16 vCPUs (AMD EPYC).", "RPBE single point on a slab in our DFT code, with a search for lower electronic states, 2 runs (96 to 102 atoms): 39 to 76 s each on 16 vCPUs (AMD EPYC).", "searches for saddles and their ends with a learned potential, and not DFT (102 atoms): 14 s on one shared H100.", "rev-vdW-DF2 force constants of an adsorbate by finite differences in our DFT code (102 atoms): 1,309 s on 16 vCPUs (AMD EPYC)."]}